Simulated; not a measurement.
{"formula": "Fr2IF", "space_group": "P4/nmm", "property": "spin–orbit splittings at the band edges", "method": {"name": "r²SCAN with spin–orbit coupling", "program": "dft", "known_error": "In our tests on 11 semiconductors with no atom heavier than tellurium, r²SCAN's split-off energies were typically 5% under the measured ones (in Carrier and Wei, arXiv:cond-mat/0403409), while its gaps are usually too narrow, and its spin splittings have had only one test against measurement (Sakano et al., arXiv:1205.3005)."}, "notes": ["The bands, and so the gap, were made self-consistent with spin–orbit coupling, with no atom moved.", "The crystal has an inversion, which with time reversal keeps every level twofold, so no band's spins are split.", "The remaining notes are on the crystal's structure and ground state.", "Nearly all the compounds of Fr from which the hull is built are copies of like elements' compounds, so a missing competing phase is likelier than usual.", "The gap of a halide in r²SCAN+rVV10 is typically 25 to 35% too narrow, by our tests.", "With spin–orbit coupling a gap in r²SCAN+rVV10 is usually too narrow, so it needn't be nearer the real one than the gap without."], "values": {"r²SCAN_gap_without_the_coupling_eV": 4.24, "r²SCAN_gap_with_the_coupling_eV": 3.89, "valence_top_at": "Z", "conduction_bottom_at": "Γ", "valence_spin_splitting_meV": 0, "valence_spin_splitting_coefficient_α_eV_Å": 0, "conduction_spin_splitting_meV": 0, "conduction_spin_splitting_coefficient_α_eV_Å": 0}, "structure": {"origin_choice": 2, "cell": {"a": 5.606, "c": 10.978}, "sites": [["Fr", "2a", 0.75, 0.25, 0], ["Fr", "2c", 0.25, 0.25, 0.3441], ["I", "2c", 0.25, 0.25, 0.7098], ["F", "2c", 0.25, 0.25, 0.0913]], "relaxed_in": "r²SCAN+rVV10", "starting_structure": "a guess, made by putting other elements into another crystal's structure, with its cell estimated from like compounds, by learned potentials and a fit to DFT's volumes"}, "ground_state": {"method": "r²SCAN+rVV10", "program": "dft", "energy_above_hull_meV_per_atom": 20, "magnetic_order": "none"}, "notes_on_the_results": {"notes": ["Without the coupling, neither edge is a threefold level that lies clear of the other bands, so no split-off energy is given."]}, "run_times": {"this_property": ["r²SCAN single point, 2 runs (8 atoms): 20 s (36 k-points) and 29 s (128 k-points) on 4 vCPUs (Intel Xeon).", "r²SCAN single point with band energies, 2 runs (8 atoms, 36 k-points): 21 s (bands at 10 k-points) and 32 s (bands at 26 k-points) on 4 vCPUs (Intel Xeon).", "r²SCAN+SOC single point with band energies (8 atoms, 36 k-points, with a search for the band edges over many further k-points): 3.4 min on 16 vCPUs (Intel Xeon).", "Together these used 62 vCPU-minutes."]}}